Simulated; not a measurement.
{"formula": "Ba2CuO2Br", "space_group": "R-3m", "property": "Seebeck coefficient against doping and temperature", "of": {"carriers": "holes"}, "method": {"name": "Boltzmann equation at a constant relaxation time, on HSE06's bands with spin–orbit coupling, as our own script fitted them to its levels and r²SCAN's", "program": "The DFT code and BoltzTraP2 26.3.1", "known_error": "In our only tests with gaps over 1 eV in r²SCAN, on three oxides and TiCoSb, whose gaps reach 2.2 eV, it fell short of all 14 measured coefficients, typically by a third. Our checks add no k-points between the lines that a note describes, so a value can occasionally be off by several times what they show, above all where many bands cross near an edge, as in a supercell."}, "notes": ["Each mass is that of one parabolic band with as many holes and the same conductivity or Seebeck coefficient.", "The values without an axis are for grains of all orientations side by side.", "While one sign of carrier conducts, the coefficient depends on how the relaxation time changes with energy, and not on its length. The second set of values has scattering in proportion to the density of states, which in doped crystals missed measurements by more, nearly always falling short, and sometimes had the wrong sign.", "Doping only moves the Fermi level in the static crystal's bands, which is crude at 10²¹ per cm³. Phonon drag and polarons are left out, and whether the crystal can be so doped or so heated isn't calculated.", "The remaining notes are on the crystal's structure and ground state.", "r²SCAN+rVV10 puts Cu's and Ag's filled d levels too high, so such a compound's gap is typically 0.8 to 1.5 eV too narrow, and can close."], "caution": "Some of these results are doubtful; see the notes after them.", "structure": {"cell": {"a": 4.287, "c": 29.032}, "sites": [["Ba", "6c", 0, 0, 0.2484], ["Cu", "3a", 0, 0, 0], ["O", "6c", 0, 0, 0.0615], ["Br", "3b", 0, 0, 0.5]], "relaxed_in": "r²SCAN+rVV10", "starting_structure": "a measured one from the Crystallography Open Database"}, "values": {"net_doping_per_cm3": [1e+18, 1e+19, 1e+20, 1e+21], "seebeck_coefficient_microvolt_per_K": {"300 K": [818, 619, 421, 221], "600 K": [858, 660, 461, 261], "900 K": [875, 677, 478, 278]}, "seebeck_coefficient_with_scattering_by_density_of_states_microvolt_per_K": {"300 K": [841, 642, 444, 246], "600 K": [868, 670, 471, 270], "900 K": [887, 689, 490, 290]}, "seebeck_coefficient_by_axis_microvolt_per_K": {"a": {"300 K": [822, 624, 425, 225], "600 K": [860, 662, 464, 263], "900 K": [876, 678, 479, 279]}, "c": {"300 K": [760, 562, 362, 157], "600 K": [804, 605, 406, 207], "900 K": [847, 648, 450, 253]}}, "conductivity_over_relaxation_time_1e18_per_ohm_m_s": {"300 K": [0.0033, 0.033, 0.33, 3.2], "600 K": [0.0029, 0.029, 0.29, 2.8], "900 K": [0.0026, 0.026, 0.26, 2.5]}, "conductivity_over_relaxation_time_by_axis_1e18_per_ohm_m_s": {"a": {"300 K": [0.0046, 0.046, 0.46, 4.5], "600 K": [0.0041, 0.041, 0.41, 4.1], "900 K": [0.0037, 0.037, 0.37, 3.7]}, "c": {"300 K": [0.0007, 0.007, 0.069, 0.6], "600 K": [0.00038, 0.0038, 0.038, 0.34], "900 K": [0.00028, 0.0028, 0.028, 0.26]}}, "fermi_level_below_the_valence_band_top_eV": {"300 K": [-0.2, -0.14, -0.08, -0.01], "600 K": [-0.43, -0.31, -0.19, -0.06], "900 K": [-0.67, -0.49, -0.31, -0.13]}, "conductivity_mass_in_electron_masses": {"300 K": [8.5, 8.6, 8.6, 8.9], "600 K": [9.7, 9.7, 9.8, 9.9], "900 K": [11, 11, 11, 11]}, "seebeck_mass_in_electron_masses": {"300 K": [12, 12, 12, 11], "600 K": [8.4, 8.4, 8.4, 8.0], "900 K": [6.4, 6.4, 6.4, 6.1]}, "highest_power_factor_over_relaxation_time_1e10_W_per_m_K2_s": {"300 K": 16, "600 K": 19, "900 K": 20}, "doping_at_that_power_factor_per_cm3": {"300 K": 1e+21, "600 K": 1e+21, "900 K": 1e+21}, "seebeck_coefficient_at_that_power_factor_microvolt_per_K": {"300 K": 221, "600 K": 261, "900 K": 278}, "gap_of_these_bands_eV": 3.8}, "ground_state": {"method": "r²SCAN+rVV10", "program": "dft", "energy_above_hull_meV_per_atom": 0, "magnetic_order": "none"}, "notes_on_the_results": {"notes": ["The holes are so heavy that they may hop rather than move in bands, which the calculation assumes.", "The bands are r²SCAN's, corrected by a fit to HSE06's own levels at 50 k-points. Near the edges the fit misses a point that is left out of it by about 3 meV, on average.", "The bands have a gap of 3.80 eV, against a gap of 2.53 eV in r²SCAN with spin–orbit coupling.", "Within 0.3 eV of their top, the valence bands have maxima at the zone-boundary point k = (0.5, 0, 0.5) (3 valleys) and at a point near k = (0.33, 0.33, 0) (2 valleys, 0.08 eV lower). Here k is in the reciprocal axes of the conventional cell. Valleys with a barrier of under 15 meV between them count as one. Where two bands cross, the interpolation can make the crossing look like a valley.", "The sums count the calculated bands' states within 1.2 eV of the band edges, with BoltzTraP2's limit on the Fermi function's argument (fd._FD_XMAX) set to 60. For the second set, our script finds the mean squared velocity at each energy in bins of 0.005 meV, on up to eight randomly shifted k-meshes.", "BoltzTraP2 interpolated the bands from 586 k-points that symmetry leaves distinct, and misses further points near the edges by about 1 meV. The crystal's lattice planes lie up to 9.7 Å apart, so each k-point near a band edge was put on a line of 16 across the zone, at right angles to those planes. As a check, the sums were repeated with lines of half as many, and with a Fourier series that is smoother from one line to the next, each time with other random shifts. That changes the given tables of Seebeck coefficients and conductivities by 1% or less, with a coefficient's size taken as at least 86 μV/K and at most 500.", "The highest power factor is sought among the dopings of 10¹⁷ to 10²¹ per cm³ that give the coefficient the carriers' own sign, and leave the Fermi level within 0.5 eV of the gap. At 300, 600 and 900 K it is still rising at one of those limits."]}, "run_times": {"this_property": ["r²SCAN single point, 2 runs (6 atoms): 7 s (64 k-points) and 11 s (338 k-points) on 4 vCPUs (AMD EPYC).", "r²SCAN single point with band energies, 2 runs (6 atoms, 64 k-points): 8 s (bands at 26 k-points) and 12 s (bands at 60 k-points) on 4 vCPUs (AMD EPYC).", "r²SCAN+SOC single point with band energies, 2 runs (6 atoms, 64 k-points): 8 s (bands at 42 k-points) and 8 s (bands at 88 k-points) on 16 vCPUs.", "r²SCAN+SOC single point with band energies (6 atoms, 64 k-points, bands at 8 k-points): 14 s on 4 vCPUs (Intel Xeon).", "Gaussian-process model of a hybrid's correction to the bands, 3 runs: 2 s each on 4 vCPUs (AMD EPYC), summing to 6 s.", "HSE06+SOC single point with band energies, 2 runs (6 atoms, 49 k-points, light settings): 40 s (bands at 19 k-points) and 51 s (bands at 23 k-points) on 16 vCPUs (AMD EPYC).", "r²SCAN+SOC single point with band energies, 3 runs (6 atoms, 64 k-points): from 70 s (bands at 164 k-points) to 98 s (bands at 163 k-points) on 16 vCPUs (Intel Xeon), summing to 4.3 min.", "BoltzTraP2, band interpolation and Boltzmann transport, 3 runs (6 atoms, 5 bands): from 13 s (298 irreducible k-points) to 21 s (586 irreducible k-points) on 4 vCPUs (AMD EPYC), summing to 48 s.", "BoltzTraP2, band interpolation and search for valleys (6 atoms, 5 bands, 102 irreducible k-points): 4 s on 4 vCPUs (AMD EPYC).", "Together these used 1.7 vCPU-hours."]}}